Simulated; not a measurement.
{"formula": "Cs2RbKI4", "space_group": "P2/m", "property": "relaxed structure and formation energy", "method": {"name": "r²SCAN+rVV10", "program": "our DFT code"}, "notes": ["A learned potential took the relaxation's first steps, and DFT finished it. No distortion of lower symmetry was looked for, except any that an order of spins or orbitals brings, so the crystal may be unstable against one.", "The values with spin–orbit coupling rest on a further run, with no atom moved. All the others leave it out. In our tests on six compounds, our DFT code and VASP differed by 0.01 eV per atom on average in the coupling's effect on the formation energy.", "The hull is built from a list of measured and predicted phases of these elements, in the same method. Most of those were relaxed by a learned potential and then loosely by DFT, which in a few left the potential's cell as it was.", "A label such as Cs1 counts that element's sites, in the structure's order.", "The formation energy is relative to bcc Cs, bcc Rb, bcc K and solid I₂.", "Our list of phases has no other structure of this formula, so none was compared.", "The gap of a halide in r²SCAN+rVV10 is typically 25 to 35% too narrow, by our tests.", "With spin–orbit coupling a gap in r²SCAN+rVV10 is usually too narrow, so it needn't be nearer the real one than the gap without."], "values": {"formation_energy_eV_per_atom": -1.726, "energy_above_hull_meV_per_atom": 26, "cohesive_energy_eV_per_atom": 2.87, "band_gap_eV": 4.41, "gap_is_direct": true, "least_direct_gap_eV": 4.41, "density_g_per_cm3": 3.66, "volume_Å3_per_atom": 50.93, "magnetic_order": "none", "formation_energy_with_spin_orbit_eV_per_atom": -1.712, "band_gap_with_spin_orbit_eV": 4.11, "least_direct_gap_with_spin_orbit_eV": 4.11, "dimensions_of_bonding": 3, "is_polar": false, "nearest_neighbours_Å": {"K–I": 3.57, "Rb–I": 3.63, "Cs–I": 3.78}, "neighbours": {"Cs1": "6 I at 3.84 Å [CsI₆ octahedron, angles 86 to 94°]", "Cs2": "6 I (2 at 3.78 and 4 at 3.79 Å) [CsI₆ octahedron, angles 85 to 95°]", "Rb": "6 I (4 at 3.63 and 2 at 3.64 Å) [RbI₆ octahedron, angles 86 to 94°]", "K": "6 I (2 at 3.57 and 4 at 3.58 Å) [KI₆ octahedron, angles 86 to 94°]", "I1": "1 K at 3.57 Å, 2 Rb at 3.63 Å and 3 Cs (2 at 3.79 and 1 at 3.84 Å)", "I2": "2 K at 3.58 Å, 1 Rb at 3.64 Å and 3 Cs (1 at 3.78 and 2 at 3.84 Å)"}, "lowest_mixture_of_other_formulas": [{"formula": "CsI", "space_group": "Pm-3m", "share_of_atoms": 0.5, "formation_energy_eV_per_atom": -1.802, "structure_is_from": "the Materials Project"}, {"formula": "KI", "space_group": "Fm-3m", "share_of_atoms": 0.25, "formation_energy_eV_per_atom": -1.693, "structure_is_from": "the Materials Project"}, {"formula": "RbI", "space_group": "Fm-3m", "share_of_atoms": 0.25, "formation_energy_eV_per_atom": -1.71, "structure_is_from": "the Materials Project"}], "energy_above_that_mixture_meV_per_atom": 26}, "structure": {"cell": {"a": 9.045, "b": 5.219, "c": 9.14, "beta": 109.23}, "sites": [["Cs", "1a", 0, 0, 0], ["Cs", "1e", 0.5, 0.5, 0], ["Rb", "1f", 0, 0.5, 0.5], ["K", "1g", 0.5, 0, 0.5], ["I", "2m", 0.2492, 0, 0.7309], ["I", "2n", 0.2627, 0.5, 0.2724]], "relaxed_in": "r²SCAN+rVV10", "before_relaxation": {"source": "a calculated one from the Alexandria database", "space_group": "P2/m", "cell": {"a": 9.279, "b": 5.355, "c": 9.296, "beta": 109.41}, "sites": [["Cs", "1a", 0, 0, 0], ["Cs", "1e", 0.5, 0.5, 0], ["Rb", "1f", 0, 0.5, 0.5], ["K", "1g", 0.5, 0, 0.5], ["I", "2m", 0.249, 0, 0.733], ["I", "2n", 0.2619, 0.5, 0.2705]]}}, "notes_on_the_results": {"notes": ["No moments survive from a start with parallel spins.", "The band gap is direct, at Γ."], "on_the_method": {"known_error": "On compounds with a large volume per atom in our tests, it missed measured formation enthalpies by 0.06 eV per atom and volumes by 1.7% on average. Its competing phases and elements may have used any of our builds. Put on one zero, their energies agreed within 0.13 meV per atom in nine of ten, but about one magnetic run in fifty ended in another state."}}, "run_times": {"relaxation_and_ground_state": ["The learned potential PET-MAD, first guess at the structure, which DFT may not use (8 atoms): 9 s on 4 vCPUs (Intel Xeon).", "Our DFT code, r²SCAN+rVV10 single point, 2 runs (8 atoms): 6 s (16 k-points) and 21 s (32 k-points, spin-polarised) on 4 vCPUs.", "Our DFT code, r²SCAN+rVV10 relaxation, 2 runs (8 atoms): 6 s (96 k-points, 2 steps) and 8 s (32 k-points, 5 steps) on 16 vCPUs (Intel Xeon).", "Our DFT code, r²SCAN+rVV10 single point with band energies (8 atoms, 32 k-points, bands at 76 k-points): 10 s on 16 vCPUs (Intel Xeon).", "Our DFT code, r²SCAN+rVV10 single point with band energies (8 atoms, 32 k-points, bands at 5 k-points): 13 s on 4 vCPUs (Intel Xeon).", "Our DFT code, r²SCAN+rVV10+SOC single point with band energies, 2 runs (8 atoms, 16 k-points): 6 s (with a search for the band edges over many further k-points) and 9 s (bands at 12 k-points) on 16 vCPUs (AMD EPYC).", "Together these used 14 vCPU-minutes."]}}